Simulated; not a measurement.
{"formula": "P4S4", "space_group": "C2/c", "property": "electric field gradients and quadrupole couplings", "method": {"name": "r²SCAN+rVV10", "program": "dft", "known_error": "In our tests on 74 crystals, 83 quadrupole couplings of various elements lay typically 10% from the measured ones, and within 25% four times in five, though small ones can be far off."}, "notes": ["The gradients are for atoms at rest. Vzz is the tensor's principal value of largest size. A coupling is the size of eQVzz/h, for the isotope's tabulated quadrupole moment Q (Stone, IAEA, INDC(NDS)-0833, 2021). A site's number counts its element's sites in the structure's order.", "The remaining notes are on the crystal's structure and ground state.", "A real form can lie above another if it is made at high pressure or temperature. DFT can also misrank two forms, as r²SCAN puts rutile above anatase, and hcp Co above bcc.", "In a crystal of molecules, the gap in r²SCAN+rVV10 was typically 35 to 45% narrower than by G₀W₀ in our tests."], "structure": {"cell": {"a": 9.699, "b": 9.074, "c": 8.647, "beta": 102.92}, "sites": [["P", "8f", 0.001, 0.2011, 0.4363], ["P", "8f", 0.1523, 0.3864, 0.3727], ["S", "4e", 0, 0.05, 0.25], ["S", "4e", 0, 0.5381, 0.25], ["S", "8f", 0.1986, 0.2943, 0.166]], "relaxed_in": "r²SCAN+rVV10", "starting_structure": "a measured one from the Crystallography Open Database"}, "values": {"sites": {"P1": {"Vzz_1e21_V_per_m2": -12.1, "asymmetry": 0.25}, "P2": {"Vzz_1e21_V_per_m2": -12.0, "asymmetry": 0.29}, "S1": {"Vzz_1e21_V_per_m2": -20.4, "asymmetry": 0.69, "Vzz_axis": "at 86° to its shortest bond (to P)", "isotope": "33S", "quadrupole_coupling_size_MHz": 34.2, "highest_NQR_line_MHz": 18.4}, "S2": {"Vzz_1e21_V_per_m2": -20.1, "asymmetry": 0.7, "Vzz_axis": "at 85° to its shortest bond (to P)", "isotope": "33S", "quadrupole_coupling_size_MHz": 33.8, "highest_NQR_line_MHz": 18.2}, "S3": {"Vzz_1e21_V_per_m2": -20.2, "asymmetry": 0.69, "Vzz_axis": "at 86° to its shortest bond (to P)", "isotope": "33S", "quadrupole_coupling_size_MHz": 33.9, "highest_NQR_line_MHz": 18.2}}}, "ground_state": {"method": "r²SCAN+rVV10", "program": "dft", "energy_above_hull_meV_per_atom": 24, "magnetic_order": "none"}, "notes_on_the_results": {"notes": ["By Löwdin's projections, S1's p orbital along the axis of Vzz holds 1.80 electrons, and the two across it 1.25 each on average; S2's p orbital along the axis of Vzz holds 1.80 electrons, and the two across it 1.26 each on average; S3's p orbital along the axis of Vzz holds 1.80 electrons, and the two across it 1.26 each on average. These counts move charge from anions to cations, so they compare only between sites with like neighbours, and to about 0.03 electron. In our tests such counts followed large changes of a gradient, but not always those of about 10%.", "The remaining notes are on the crystal's structure and ground state.", "The crystal lies 24 meV per atom above another structure of this formula, one built by analogy with a form of PSe, in space group P2_1/c, whose strongest bonds, judged by their lengths, form chains."]}, "run_times": {"this_property": ["r²SCAN+rVV10 single point with electric field gradients (16 atoms, 147 k-points): 4 s on 16 vCPUs (AMD EPYC).", "r²SCAN+rVV10 single point (16 atoms, 147 k-points): 14 s on 16 vCPUs (AMD EPYC).", "Together these used 4.8 vCPU-minutes."]}}